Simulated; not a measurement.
{"formula": "LaCr6S8", "space_group": "R-3", "property": "surface energy and work function", "of": {"face": "(0 1 -1 2)", "termination": "half a plane of S, with Cr at 0.55 Å beneath it as cut"}, "method": {"name": "r²SCAN on a slab", "program": "dft", "known_error": "In our r²SCAN tests on four faces of Fe and Ni, work functions were 0.25 to 1.0 eV too low, and Fe's mean surface energy matched measurement; other magnets' are untested."}, "notes": ["The slab was started in the crystal's magnetic order, and no other was tried at the face.", "The surface stress is rough: in our test on one face of a metal, it went from 0.8 to 1.9 N/m with the mesh and the thickness.", "The moments are sizes, for each element's outermost atoms, however deep those lie. Each is within a sphere whose radius is about 0.4 of its atom's shortest bond, so a change in that bond at the face changes the value by that alone.", "The cut leaves half of one plane on each side, and a face that ends in a whole plane can have very different values.", "The slab is bare and stoichiometric. A learned potential (PET-OMat) chose its cut and starting positions, from which r²SCAN relaxed it. A reconstruction may have been missed, and no other thickness was tried.", "The remaining notes are on the crystal's structure and ground state.", "r²SCAN can give a metal moments that are too large, or that the real one lacks, and can choose the wrong order.", "r²SCAN's large moments on Cr made several metals' volumes over 5% too large in our tests.", "r²SCAN puts the magnetic metals Cr, Fe and Co too low in energy beside many of their compounds, so this crystal's energy above the hull may be too high."], "caution": "The crystal's structure or ground state is in some doubt; see the notes after the results.", "structure": {"cell": {"a": 9.191, "c": 11.4}, "sites": [["La", "3a", 0, 0, 0], ["Cr", "18f", 0.0218, 0.194, 0.3937], ["S", "6c", 0, 0, 0.2516], ["S", "18f", 0.0151, 0.3902, 0.2504]], "relaxed_in": "r²SCAN", "starting_structure": "a guess, made by putting other elements into another crystal's structure, and relaxing or resizing it with learned potentials", "slab": {"atoms": 90, "thickness_A": 13.8, "surface_cell": {"a": 9.19, "b": 13.13, "gamma": 89.9}}}, "values": {"surface_energy_J_per_m2": 0.61, "work_function_eV": 4.89, "tensile_surface_stress_averaged_over_directions_N_per_m": 0.8, "outer_atoms_move_out_from_slab_middle_A": {"S": {"least": -0.01, "greatest": 0.1}}, "moment_within_spheres_of_topmost_atoms_μB": {"Cr": 2.93}, "their_moment_within_spheres_in_the_crystal_μB": {"Cr": 2.89}}, "ground_state": {"method": "r²SCAN", "program": "dft", "energy_above_hull_meV_per_atom": 37, "magnetic_order": "antiferromagnetic"}, "notes_on_the_results": {"notes": ["The cut breaks 6.6 Cr–S (2.43 to 2.50 Å), 6.6 La–S (2.87 to 3.11 Å) and 3.3 Cr–Cr (2.91 to 3.03 Å) bonds per nm², for the two new faces together.", "The remaining notes are on the crystal's structure and ground state.", "A non-collinear magnetic order, of which none was calculated, is likely to be lower.", "In its magnetic order, a distortion strains the crystal by up to 1.2% and shifts atoms by up to 0.08 Å, which is averaged out in the structure that is given.", "The ground state's bands, in r²SCAN, touch or overlap only slightly, and that functional can close a real gap."]}, "run_times": {"this_property": ["The learned potential PET-OMat, first guess at the structure, which DFT may not use (30 atoms): 8 s on 4 vCPUs (AMD EPYC).", "The learned potential PET-OMat, screening and relaxations of candidate slabs, 4 runs: from 84 s (at most 96 atoms, 1 face) to 6.6 min (at most 146 atoms, 7 faces) on 16 vCPUs (AMD EPYC), summing to 14 min.", "r²SCAN relaxation in a fixed cell, 3 runs (spin-polarised, cell with vacuum, 6 steps): from 2.0 min (90 atoms, 12 k-points) to 4.8 min (60 atoms, 16 k-points) on 16 vCPUs, summing to 11 min.", "r²SCAN single point, 6 runs (spin-polarised): from 2.1 min to 10 min (both of those: 90 atoms, 30 k-points, cell with vacuum) on 16 vCPUs, summing to 33 min.", "Together these used 15 vCPU-hours.", "These runs were for 3 cuts of its faces together."]}}